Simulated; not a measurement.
{"property": "capture of carriers at a defect's level", "host": "monoclinic HfO₂", "formula": "HfO2", "space_group": "P2_1/c", "defect": "S on a site of O next to Sr on a site of Hf", "symbol": "S_O–Sr_Hf", "level": "(0/-1)", "lies_on": "site 2 of O's 2 kinds (3 Hf at a mean 2.08 Å in the crystal)", "method": "Every value is calculated by DFT, and not measured, in our plane-wave PAW DFT code. Each is under its method's name: the screened hybrid HSE06; DD-r²SCAN, which is r²SCAN with a share of 1/ε∞ = 0.22 of unscreened exact exchange; the middle-range hybrid HISS; or plain r²SCAN, whose gap is too narrow. The cell has 144 sites, on r²SCAN's lattice, with one mean-value k-point and smooth cutoffs centred on 510 eV (HSE06 and HISS) and 540 eV (DD-r²SCAN and r²SCAN). Each charge's start came from a search of many sites, shapes and spins in r²SCAN and HSE06, on an earlier build. HSE06 relaxed those starts. To find two states that a downhill path joins, one charge's structure is then given the other charge and relaxed. Each method relaxed both states at those spins, and followed each along the line through the minima, with closed shells kept unpolarised. Lower electronic states were searched for at both minima's structures, and not at the other points. The points take a looser SCF tolerance than the default, which moved a test's energy by under 0.2 meV. Where the carrier leaves its orbital on the defect, the difference of the two curves is extended as a straight line. Levels have Kumagai and Oba's correction (Phys. Rev. B 89, 195205), and count from that method's own band edges. The ions beyond the cell are added, as a second vibration that a point charge displaces, to the relaxation energies, Huang–Rhys factors, light, barriers and cross-sections. Cross-sections follow Alkauskas, Yan and Van de Walle (Phys. Rev. B 90, 075202), on each method's anharmonic curves. All take HSE06's electron–phonon coupling with the bands within 26 meV of the edge, uncorrected for the cell's charge, and a point charge's Sommerfeld factor at HSE06's harmonic mean mass. That analysis is by our own code. There is no spin–orbit coupling, dispersion term, vibrational entropy or narrowing of the gap by vibrations.", "lab_check": {"result": "This kind missed most of the marks that were set before it was compared with measurements. Only its levels passed. The figures are HSE06's, mostly for Si, Ge and GaN, and no gate oxide or silicon nitride was checked.", "levels": "Passed in HSE06 and DD-r²SCAN, and missed in the other two. 55 of 57 were found, and missed by 0.13 eV on average (10% of the gap), and by up to 0.67. DD-r²SCAN's missed by 0.13, HISS's by 0.18 and r²SCAN's by 0.28. Differences within a host missed by 0.14 eV, which is 90% of their mean size, though those over 0.2 eV had the right sign in 93% of pairs. The only three in oxides (Ga₂O₃ and ZnO) were all about 0.4 eV too shallow (34 to 71% of their depth). HSE06's gaps of GaN and AlN are 8% too narrow, and the other hybrids' 5 to 16% too wide. Oxides' gaps may be further off.", "relaxation_energies": "Missed. 20 were too large by 0.17 eV on average (53% of the measured mean), as an offset and not a factor, and the other hybrids' were larger still. In GaN about 0.07 eV of that comes from how the measured ones are defined. Changes within a host were good to 28%, and those over 0.1 eV had the right sign in 96% of pairs. Ten phonon energies were 37% too low, largely as they leave out the ions beyond the cell.", "light": "Missed. All 16 energies were too low, by 0.45 eV on average (17%; DD-r²SCAN's missed by 12% and HISS's by 11%) and by up to 1.3 in ZnO, though changes over 0.2 eV within a host all had the right sign. Ten widths in GaN were within 11% on average, but their order was unreliable.", "cross_sections": "Missed badly. 30 of 44 got a value. The 16 that release under three times their relaxation energy were off by a median factor of 10, and by up to 10⁵. The other 14 were off by a median factor of about 6,000, and by up to 10¹⁰ or more, nearly all too low, as were all 7 at attractive centres.", "barriers": "Missed. The cross-sections' own had a value for only 11, which missed by 0.02 eV on average, or as much as their size. Of the 16 classical barriers on the curves, 8 were under 0.1 eV, and the rest were 0.12 to 2.3 eV. So a high barrier or a small cross-section here doesn't show that the real capture is slow."}, "known_error": "A random sample, of 69 levels of 25 defects, was repeated in HSE06 in a cell about twice as large, at one k-point. In gaps over 2 eV the levels moved by 0.3% of the gap on average, the relaxation energies by 1.5% of their mean and the barriers by 5% of theirs. In narrower gaps those were 1.3%, 7% and 27%, the last mostly in a few cases. Cross-sections typically moved under twofold, but at worst by over 10⁵ (in Ge). By the later, fuller set of those repeats, about one in nine distances between the minima, and one in seven Huang–Rhys factors, moved by 10% or more. Searching 26 crossings in all coordinates changed their barriers by about 20% of their mean, and lowered 5 by over 0.1 eV. In a small cell, VASP's HSE06 repeated 172 sums of the two relaxation energies to 0.3% of their mean in the wider gaps, and to 0.5% in the narrower. In one more it ended in another electronic state, and was 55% higher. A barrier that rests on an extended curve is rough. Searching 61 defects again, with three times the random moves, found a lower state at 7 of their 183 stable charges (4%).", "definitions": "Q is the mass-weighted distance along the straight line from the higher charge's minimum (x = 0) to the lower's (x = 1). A charge's relaxation energy is its energy at the other's structure above its own minimum. Its phonon energy is from the cell's curvature along Q about that minimum, and its Huang–Rhys factor counts the phonons in its relaxation. A barrier on the curves is the least classical energy at which the two states meet, with the carrier at its band's edge. Tunnelling or a crossing off the line can make a real activation energy far lower, and a repulsive centre's field adds to it. Marcus's is (released − λ)²/4λ, for the mean relaxation energy λ, where the two are within twofold. A capture is inverted if it releases more than the final charge's relaxation energy. Light's energies are vertical ones, between the level and that band's edge. They're given where they lie in the gap and both charges keep the carrier on the defect, and don't show that it glows. A width is at half height, for a Gaussian. It takes one vibration along the line for all those in the cell, and so is narrower than they would give wherever soft and stiff ones both take part. A cross-section is for direct capture by many phonons alone, into one final structure, and is the coefficient over √(3kT/m), with the density-of-states mass. It leaves out capture through excited or hydrogen-like states, other vibrations, Auger capture and light, so a real one can be far larger. The carrier is taken to be in its band, though many oxides trap holes by themselves. A host's atom between the sites, with an empty site beside it, has sometimes just swung aside by about 1 Å, with its bonds whole. A small v is a vacancy.", "notes_with_values_in_HSE06_unless_they_name_another_method": ["In this host HSE06 traps a hole with no defect, about 0.11 eV from its band's edge. So a defect binds one only by as much as its level is deeper than that.", "Some of these results are doubtful; see the notes after them."], "band_gap_eV": {"HSE06": 5.72, "DD-r²SCAN": 6.58, "HISS": 6.58, "r²SCAN": 4.59}, "level_above_valence_band_eV": {"HSE06": 3.21, "DD-r²SCAN": 3.56, "HISS": 3.83, "r²SCAN": 2.29}, "distance_between_the_minima_u½Å": {"HSE06": 4.14, "DD-r²SCAN": 4.19, "HISS": 4.22, "r²SCAN": 4.28}, "longest_move_of_an_atom_Å": {"HSE06": 0.43, "DD-r²SCAN": 0.43, "HISS": 0.43, "r²SCAN": 0.44}, "part_of_each_relaxation_energy_from_ions_beyond_the_cell_eV": 0.28, "states": [{"charge": 0, "net_spin_μB": 0, "structure_in_HSE06": "One S lies between the sites, with 1 O at 1.66 Å, 3 Hf at 2.42 to 2.94 Å and 1 Sr at 2.72 Å. One Sr lies on a 7-fold site of Hf, with 6 O at 2.25 to 2.46 Å and 1 S at 2.72 Å. A 3-fold site of O is empty, 1.28 Å from the S and 2.14 Å from the Sr. Those two atoms are 2.72 Å apart.", "relaxation_energy_eV": {"HSE06": 2.45, "DD-r²SCAN": 2.55, "HISS": 2.79, "r²SCAN": 2.07}, "phonon_energy_meV": {"HSE06": 50, "DD-r²SCAN": 50, "HISS": 52, "r²SCAN": 47}, "Huang_Rhys_factor": {"HSE06": 47.0, "DD-r²SCAN": 49.0, "HISS": 52.0, "r²SCAN": 42.0}}, {"charge": -1, "net_spin_μB": 1, "structure_in_HSE06": "One S lies between the sites, with 6 O at 2.29 to 2.93 Å, 3 Hf at 2.40 to 2.88 Å and 1 Sr at 2.60 Å. One Sr lies on a 7-fold site of Hf, with 6 O at 2.26 to 2.49 Å and 1 S at 2.60 Å. A 3-fold site of O is empty, 1.03 Å from the S and 2.25 Å from the Sr. Those two atoms are 2.60 Å apart.", "relaxation_energy_eV": {"HSE06": 2.33, "DD-r²SCAN": 2.45, "HISS": 2.53, "r²SCAN": 2.25}, "phonon_energy_meV": {"HSE06": 29, "DD-r²SCAN": 29, "HISS": 29, "r²SCAN": 28}, "Huang_Rhys_factor": {"HSE06": 73.0, "DD-r²SCAN": 77.0, "HISS": 80.0, "r²SCAN": 75.0}}], "electron_capture": {"reaction": "S_O–Sr_Hf(0) + e⁻ → S_O–Sr_Hf(-1)", "centre": "neutral", "energy_released_eV": {"HSE06": 2.51, "DD-r²SCAN": 3.02, "HISS": 2.74, "r²SCAN": 2.3}, "barrier_rests_on_an_extended_curve_in": "HSE06, DD-r²SCAN, HISS and r²SCAN", "barrier_on_the_curves_eV": {"HSE06": 0.0, "DD-r²SCAN": 0.03, "HISS": 0.0, "r²SCAN": 0.0}, "Marcus's_barrier_eV": {"HSE06": 0.0, "DD-r²SCAN": 0.03, "HISS": 0.0, "r²SCAN": 0.0}, "emitted_light_eV": {"HSE06": 0.18, "DD-r²SCAN": 0.56, "HISS": 0.21}, "absorbed_light_that_frees_the_carrier_eV": {"HSE06": 4.96, "DD-r²SCAN": 5.56, "HISS": 5.54, "r²SCAN": 4.37}, "doubts_on_the_cross_section": "A value over 2.7e-14 cm² passes what s-wave scattering allows at 300 K, so it only shows that the capture is very fast.", "direct_multiphonon_cross_section_at_300_K_cm²": {"HSE06": 4.1e-14, "DD-r²SCAN": 1.7e-14, "HISS": 4e-14, "r²SCAN": 4.4e-14}, "its_range_among_the_hybrids_in_decades": 0.4, "in_HSE06": {"coupling_eV_per_u½Å": 0.034, "coupling_taken_at": "S_O–Sr_Hf(-1)", "Sommerfeld_factor_at_300_K": 1.0, "coefficient_at_300_K_cm³_per_s": 3.8e-07, "cross_section_cm²": {"150 K": 6.3e-14, "450 K": 3e-14}, "its_activation_energy_near_300_K_eV": -0.02}}, "hole_capture": {"reaction": "S_O–Sr_Hf(-1) + h⁺ → S_O–Sr_Hf(0)", "centre": "attractive", "energy_released_eV": {"HSE06": 3.21, "DD-r²SCAN": 3.56, "HISS": 3.83, "r²SCAN": 2.29}, "barrier_on_the_curves_eV": {"r²SCAN": 0.02}, "Marcus's_barrier_eV": {"HSE06": 0.07, "DD-r²SCAN": 0.11, "HISS": 0.13, "r²SCAN": 0.0}, "emitted_light_eV": {"HSE06": 0.76, "DD-r²SCAN": 1.02, "HISS": 1.04, "r²SCAN": 0.22}, "its_width_at_0_K_eV": {"HSE06": 0.55, "DD-r²SCAN": 0.56, "HISS": 0.6}, "absorbed_light_that_frees_the_carrier_eV": {"HSE06": 5.54, "DD-r²SCAN": 6.02, "HISS": 6.37, "r²SCAN": 4.54}, "doubts_on_the_cross_section": "An attractive centre often captures much faster through its hydrogen-like states.", "direct_multiphonon_cross_section_at_300_K_cm²": {"HSE06": 3.3e-16, "DD-r²SCAN": 4e-17, "HISS": 8e-17}, "its_range_among_the_hybrids_in_decades": 0.9, "in_HSE06": {"coupling_eV_per_u½Å": 0.019, "coupling_taken_at": "S_O–Sr_Hf(-1)", "Sommerfeld_factor_at_300_K": 15.0, "coefficient_at_300_K_cm³_per_s": 2.1e-09, "cross_section_cm²": {"150 K": 1.9e-16, "450 K": 5.4e-16}, "its_activation_energy_near_300_K_eV": 0.03}}, "agreement_between_methods": {"the_level_lies": {"in the gap's upper half": "HSE06, DD-r²SCAN and HISS", "in the gap's lower half": "r²SCAN"}, "the_lower_barrier_on_the_curves_is": {"the electron's": "HSE06, DD-r²SCAN and HISS", "neither, within 0.05 eV or both too high": "r²SCAN"}, "the_electron's_capture_is": {"inverted": "HSE06, DD-r²SCAN, HISS and r²SCAN"}, "the_hole's_capture_is": {"inverted": "HSE06, DD-r²SCAN, HISS and r²SCAN"}, "range_of_λ_among_the_hybrids_as_percent_of_its_mean": 11}, "atoms_in_HSE06": {"orbital_that_takes_the_carrier": "By Löwdin's projections at x = 0.5 and one k-point, which can make like atoms differ, it has 51% on S1 (mostly p) and 28% on O1 (mostly p), and 1% on the half of the atoms that is furthest from the defect.", "bonds_and_near_distances_that_change_most_Å_from_0_to_-1": ["O1–S1 1.663 → 2.289", "Hf4–S1 3.470 → 3.709", "Hf1–S1 2.941 → 2.715", "Hf4–O1 2.383 → 2.168", "Hf2–O1 2.328 → 2.197", "S1–Sr1 2.720 → 2.600"], "columns": "atom | place at x = 0, in Å from the defect's middle | move to x = 1, in Å | moments at x = 0 and 1, in μB | Bader charges likewise", "nearest_atoms": ["S1 | 0.26 1.14 0.38 | -0.07 -0.20 -0.18 | 0.00 0.51 | -0.09 -0.78", "Sr1 | -0.72 -1.39 0.15 | -0.04 -0.10 0.02 | 0.00 0.07 | 1.57 1.55", "O1 | 0.84 2.69 0.36 | 0.30 0.31 -0.03 | 0.00 0.29 | -1.28 -1.22", "Hf1 | -0.32 0.99 -2.50 | 0.01 -0.01 0.03 | 0.00 0.01 | 2.72 2.71", "O2 | 1.35 -2.23 0.46 | -0.01 -0.01 0.01 | 0.00 0.00 | -1.36 -1.36", "O3 | -1.51 -2.88 -1.39 | -0.02 -0.03 -0.02 | 0.00 0.00 | -1.40 -1.40", "O4 | -1.95 -2.94 1.43 | -0.04 -0.04 0.02 | 0.00 0.01 | -1.39 -1.39", "Hf2 | 2.57 1.29 -0.31 | -0.08 0.09 0.06 | 0.00 0.01 | 2.65 2.66", "O5 | -1.84 -0.10 -1.58 | -0.04 -0.03 -0.01 | 0.00 0.00 | -1.41 -1.41", "O6 | -2.43 -0.04 1.27 | -0.02 -0.02 0.00 | 0.00 0.00 | -1.40 -1.40", "O7 | 0.00 -0.75 2.42 | -0.02 -0.03 0.02 | 0.00 0.01 | -1.34 -1.34", "O8 | 1.51 1.92 -2.07 | 0.01 0.01 -0.06 | 0.00 0.01 | -1.38 -1.37", "O9 | 0.86 -0.60 -3.02 | 0.00 -0.01 -0.01 | 0.00 0.00 | -1.38 -1.38", "O10 | -1.81 2.48 1.38 | 0.01 -0.02 -0.01 | 0.00 0.01 | -1.40 -1.41", "Hf3 | -0.86 4.04 0.16 | 0.12 -0.06 0.01 | 0.00 0.00 | 2.75 2.76", "Hf4 | 1.76 3.53 2.40 | 0.00 -0.02 -0.05 | 0.00 0.01 | 2.77 2.76"]}, "curves_in_HSE06": {"columns": "x | Q in u½Å | the cell's energy in eV above its own minimum, of S_O–Sr_Hf(0) | of S_O–Sr_Hf(-1). Brackets mark a point that the curve leaves out, as one charge's electrons are changing their state there or before it, and a dash one that wasn't obtained.", "points": ["-0.55 | -2.29 | 2.661 | –", "-0.44 | -1.81 | 1.449 | –", "-0.31 | -1.28 | 0.635 | –", "-0.20 | -0.83 | 0.238 | (2.753)", "0.00 | 0.00 | 0.000 | (2.047)", "0.25 | 1.03 | 0.244 | 1.171", "0.50 | 2.07 | 0.794 | 0.501", "0.75 | 3.10 | 1.470 | 0.118", "1.00 | 4.14 | 2.165 | 0.000", "1.27 | 5.25 | 2.870 | 0.117", "1.62 | 6.70 | 3.745 | 0.569", "1.99 | 8.25 | (4.751) | 1.402", "2.36 | 9.78 | – | 2.629"]}, "host_crystal": {"primitive_cell_Å": ["5.1136 0.0000 -0.0068", "0.0000 5.1816 0.0000", "-0.8647 0.0000 5.2237"], "supercell_matrix": [[-1, 2, -1], [1, 2, 1], [2, -1, -1]], "nearest_image_Å": 12.4, "means_over_directions_in_r²SCAN": {"optical_permittivity": 4.55, "static_permittivity": 17.6, "mean_longitudinal_optical_phonon_meV": 83}, "masses_of_one_band_and_valley_in_HSE06": {"electron": {"density_of_states": 1.6, "harmonic_mean": 1.3}, "hole": {"density_of_states": 3.1, "harmonic_mean": 2.7}}}, "notes_on_the_results": {"notes_with_values_in_HSE06_unless_they_name_another_method": ["In S_O–Sr_Hf(0), S has left its site.", "At the other charge's structure S_O–Sr_Hf(0) has a lower electronic state than the one whose values are given: by 0.11 eV in DD-r²SCAN (net spin 0 μB) and 0.09 eV in HISS (net spin 0 μB).", "This S_O–Sr_Hf(-1) lies 0.22 eV above the lowest that was found at that charge, and so is metastable. The level between the two charges' lowest states is at 2.99 eV from the valence band's edge.", "In S_O–Sr_Hf(-1), S has left its site.", "S_O–Sr_Hf(-1) is never the lowest charge (a negative U), by at least 0.36 eV: 0 and -2 are equal at 2.63 eV from the valence band's edge.", "In HSE06, HISS and r²SCAN the carrier changes its orbital on the defect between the minima. The curves keep to one orbital, so barriers beyond that change are less sure.", "In DD-r²SCAN the curves leave out one or more points at or between the minima, from where the energy or slope breaks from their trend, so barriers beyond that are less sure."]}, "run_times": ["HSE06 relaxation and search for lower electronic states in our DFT code, 4 runs (144 atoms): 29 to 40 s each on one H100.", "HSE06 in our DFT code: both charges' relaxations, the points of both curves, and the searches for lower electronic states (144 atoms): 253 s on one H100.", "HSE06 relaxation of the perfect supercell, and band edges in the primitive cell, in our DFT code (144 atoms): 19 s on one H200.", "HSE06 electron–phonon couplings with the band edges in our DFT code (144 atoms): 165 s on one H100.", "DD-r²SCAN in our DFT code: both charges' relaxations, the points of both curves, and the searches for lower electronic states (144 atoms): 338 s on one H100.", "DD-r²SCAN relaxation of the perfect supercell, and band edges in the primitive cell, in our DFT code (144 atoms): 17 s on one H200.", "HISS in our DFT code: both charges' relaxations, the points of both curves, and the searches for lower electronic states (144 atoms): 362 s on one H100.", "HISS relaxation of the perfect supercell, and band edges in the primitive cell, in our DFT code (144 atoms): 49 s on one H200.", "r²SCAN in our DFT code: both charges' relaxations, the points of both curves, and the searches for lower electronic states (144 atoms): 1,324 s on 32 vCPUs (Intel Xeon 6975P-C).", "r²SCAN relaxation of the perfect supercell, and band edges in the primitive cell, in our DFT code (144 atoms): 20 s on 32 vCPUs (AMD EPYC)."]}